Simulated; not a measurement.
{"material": "amorphous Sc₂Ti₂O₇ on AlGaAs₂", "family": "amorphous insulators on silicon, germanium and other cubic channels", "design": {"channel": "AlGaAs2", "host": "Ti", "guest": "Sc", "share": 0.5, "nitrogen": 0}, "what": "one cell of amorphous Sc₂Ti₂O₇", "formula": "Sc20Ti20O70", "method": "Quenched from the melt with the learned potential PET-MAD, which also gave the vibrations, and relaxed with its cell in r²SCAN (our DFT code). The gap with vibrations is from one snapshot, so its difference from the gap at rest is noisy. A gap is at Γ. It passes over one filled level for every 20 anions, and up to as many empty ones that are spread over fewer than ten atoms. The optical permittivity is from r²SCAN in VASP.", "check_against_measurements": {"summary": "This method failed its check, against internal photoemission from one group on 12 channels and photoemission from seven groups on silicon. Between channels, a change in the insulator's conduction edge over the channel's valence edge was 0.68 eV off (root mean square), where 0.5 was allowed and predicting no change gives 0.70. A change of insulator was 0.69 eV off for electrons, against 0.64, and 0.87 for holes, against 0.92. Without silica, both were about twice as far off as predicting no change. Against internal photoemission, the conduction edges of insulators other than silica lay 0.5 eV too low on silicon, on average, and 0.5 eV too high on germanium. Barriers for holes were 0.7 eV too high on average, and Al₂O₃'s and HfO₂'s on silicon 0.9 to 2.3 eV too high. Nine of the alloy channels weren't compared, SiGe among them. The channel's gap, which the barrier for electrons subtracts, is unchecked, as are the density, the permittivity and the bonds.", "properties": {}}, "caveats": ["By our own rule, a cell is partly crystallised if its cations' strongest Bragg peak is over half a perfect crystal's. Glassy ones have 0.15 to 0.4 of it, and some lie between.", "The hybrid's gaps of these glasses can miss those of real films by about 2 eV either way. Silica's is 9.9 eV against a measured 8.9 (Afanas'ev and Stesmans, 2000)."], "quench_ps": 14.7, "partly_crystallised": false, "density_g_cm3": 3.711, "optical_permittivity_zz": 4.599, "gap_ev": {"r2scan": 3.577, "hse06": 4.761, "dielectric_dependent_pbe0": 5.212, "dielectric_dependent_pbe0_with_vibrations": 4.944}, "cations": {"Sc": {"anions_around": 6.2, "median_bond_angstrom": 2.133}, "Ti": {"anions_around": 5.5, "median_bond_angstrom": 1.93}}, "largest_force_left_ev_angstrom": 0.049, "structure_from_learned_potential": {"lattice_angstrom": [[11.155, 0.0, 0.0], [0.0, 11.155, 0.0], [0.0, 0.0, 11.155]], "sites_fractional": [["O", 0.5422, 0.6871, 0.0464], ["Sc", 0.2266, 0.2521, 0.9998], ["O", 0.8471, 0.3669, 0.4741], ["O", 0.23, 0.6227, 0.302], ["Sc", 0.7094, 0.053, 0.0345], ["O", 0.2065, 0.8887, 0.7064], ["Sc", 0.8684, 0.6176, 0.2146], ["O", 0.4941, 0.6992, 0.4024], ["O", 0.9958, 0.7623, 0.8372], ["Ti", 0.3376, 0.2839, 0.7383], ["O", 0.8786, 0.9424, 0.266], ["Ti", 0.6616, 0.6246, 0.3882], ["O", 0.9284, 0.9125, 0.5224], ["Ti", 0.4092, 0.9975, 0.2756], ["O", 0.6986, 0.8079, 0.4486], ["O", 0.4901, 0.7548, 0.6784], ["O", 0.7035, 0.538, 0.861], ["Ti", 0.3376, 0.7325, 0.3706], ["Sc", 0.2914, 0.0046, 0.566], ["O", 0.7609, 0.2463, 0.784], ["O", 0.1177, 0.272, 0.4122], ["Sc", 0.697, 0.9118, 0.284], ["Sc", 0.6871, 0.353, 0.9141], ["O", 0.4088, 0.9013, 0.9037], ["Ti", 0.6805, 0.7643, 0.0559], ["O", 0.7832, 0.6089, 0.5043], ["O", 0.5065, 0.2976, 0.7366], ["O", 0.2912, 0.3956, 0.8793], ["Sc", 0.9634, 0.3072, 0.0795], ["Ti", 0.9777, 0.3635, 0.3765], ["O", 0.1748, 0.3444, 0.6919], ["O", 0.0604, 0.0375, 0.8713], ["Ti", 0.876, 0.1225, 0.2581], ["O", 0.8722, 0.2957, 0.2479], ["O", 0.8862, 0.1379, 0.0131], ["Ti", 0.0081, 0.8407, 0.2521], ["O", 0.0134, 0.8895, 0.0782], ["Ti", 0.5878, 0.6315, 0.7956], ["O", 0.3049, 0.1599, 0.8437], ["Ti", 0.513, 0.8956, 0.7831], ["O", 0.0015, 0.6908, 0.5909], ["Sc", 0.8949, 0.4967, 0.5955], ["Ti", 0.5092, 0.2548, 0.1174], ["O", 0.2101, 0.8035, 0.9688], ["O", 0.5759, 0.4867, 0.4361], ["O", 0.4466, 0.101, 0.1581], ["O", 0.0635, 0.568, 0.9743], ["Ti", 0.7806, 0.9023, 0.8057], ["Ti", 0.402, 0.4754, 0.9836], ["O", 0.5745, 0.3013, 0.249], ["O", 0.6209, 0.2028, 0.9999], ["O", 0.0479, 0.694, 0.1581], ["O", 0.616, 0.2818, 0.5321], ["Sc", 0.9336, 0.1792, 0.8182], ["O", 0.4395, 0.5811, 0.8416], ["O", 0.3027, 0.1868, 0.6061], ["O", 0.0432, 0.4696, 0.5036], ["O", 0.0058, 0.4973, 0.2781], ["O", 0.3555, 0.875, 0.4579], ["O", 0.9486, 0.4853, 0.7636], ["O", 0.3644, 0.8362, 0.2191], ["O", 0.1297, 0.9051, 0.3223], ["O", 0.5493, 0.4199, 0.0136], ["Sc", 0.1273, 0.0882, 0.35], ["O", 0.5458, 0.9734, 0.364], ["O", 0.7223, 0.0928, 0.2136], ["Sc", 0.5302, 0.8594, 0.5108], ["Ti", 0.1025, 0.755, 0.7104], ["Sc", 0.1162, 0.4544, 0.8247], ["O", 0.9819, 0.207, 0.6434], ["O", 0.9452, 0.7224, 0.3582], ["O", 0.3163, 0.5881, 0.0692], ["O", 0.1897, 0.6235, 0.7523], ["O", 0.3042, 0.0808, 0.3669], ["O", 0.7407, 0.5166, 0.2901], ["Sc", 0.8753, 0.5571, 0.9131], ["Ti", 0.0364, 0.0426, 0.0312], ["Sc", 0.2399, 0.9872, 0.876], ["Ti", 0.5326, 0.4153, 0.5885], ["O", 0.6227, 0.9087, 0.1125], ["O", 0.2017, 0.0716, 0.0415], ["O", 0.0316, 0.1277, 0.1892], ["O", 0.4727, 0.9869, 0.6445], ["O", 0.1253, 0.0667, 0.5336], ["O", 0.8311, 0.6739, 0.043], ["O", 0.8388, 0.4062, 0.0018], ["O", 0.8763, 0.0175, 0.741], ["O", 0.7392, 0.0739, 0.557], ["Sc", 0.6873, 0.3539, 0.3711], ["Sc", 0.3792, 0.7646, 0.0516], ["Sc", 0.3475, 0.6188, 0.6615], ["Ti", 0.8475, 0.7732, 0.5344], ["O", 0.604, 0.5409, 0.6585], ["O", 0.7874, 0.7845, 0.6841], ["O", 0.6431, 0.0071, 0.8059], ["O", 0.3744, 0.4486, 0.613], ["O", 0.2508, 0.6799, 0.5186], ["O", 0.9301, 0.1313, 0.4086], ["Sc", 0.6379, 0.1653, 0.6772], ["Sc", 0.1537, 0.535, 0.1537], ["O", 0.633, 0.7858, 0.8574], ["O", 0.7135, 0.732, 0.2319], ["Sc", 0.0943, 0.6216, 0.4305], ["Ti", 0.8956, 0.0651, 0.568], ["Ti", 0.1345, 0.2333, 0.5747], ["Ti", 0.0645, 0.7452, 0.9923], ["O", 0.0567, 0.2883, 0.9126], ["O", 0.7982, 0.9017, 0.9651], ["O", 0.1286, 0.3613, 0.1203], ["O", 0.3624, 0.3318, 0.0858]]}, "structure_after_r2scan": {"lattice_angstrom": [[10.952, -0.423, -0.1], [-0.423, 10.841, 0.287], [-0.1, 0.287, 11.243]], "sites_fractional": [["O", 0.5391, 0.6535, 0.0479], ["Sc", 0.2393, 0.2653, 0.0321], ["O", 0.8163, 0.3404, 0.4711], ["O", 0.223, 0.6291, 0.3147], ["Sc", 0.7016, 0.0433, 0.0043], ["O", 0.2167, 0.9, 0.7147], ["Sc", 0.8579, 0.6019, 0.2194], ["O", 0.4918, 0.7036, 0.4087], ["O", 0.9971, 0.7521, 0.843], ["Ti", 0.337, 0.2889, 0.7663], ["O", 0.872, 0.9463, 0.2919], ["Ti", 0.6384, 0.6083, 0.4427], ["O", 0.9206, 0.9154, 0.5334], ["Ti", 0.4085, 0.0101, 0.28], ["O", 0.7039, 0.7874, 0.4453], ["O", 0.4996, 0.7732, 0.6656], ["O", 0.7258, 0.5282, 0.7951], ["Ti", 0.3378, 0.7423, 0.3818], ["Sc", 0.2972, 0.0136, 0.5697], ["O", 0.7721, 0.2696, 0.7366], ["O", 0.1291, 0.2889, 0.4167], ["Sc", 0.6892, 0.9, 0.2596], ["Sc", 0.6801, 0.3464, 0.8764], ["O", 0.4111, 0.8982, 0.9036], ["Ti", 0.689, 0.7469, 0.041], ["O", 0.7835, 0.5839, 0.5431], ["O", 0.517, 0.3106, 0.7376], ["O", 0.3091, 0.4072, 0.893], ["Sc", 0.9621, 0.3141, 0.0749], ["Ti", 0.9657, 0.3504, 0.3937], ["O", 0.166, 0.3156, 0.7291], ["O", 0.0691, 0.0438, 0.8669], ["Ti", 0.8669, 0.1279, 0.2555], ["O", 0.8669, 0.3013, 0.2398], ["O", 0.8805, 0.1381, 0.9796], ["Ti", 0.9929, 0.8454, 0.2593], ["O", 0.9976, 0.8939, 0.0837], ["Ti", 0.6159, 0.6415, 0.7539], ["O", 0.3296, 0.1666, 0.8782], ["Ti", 0.5132, 0.8966, 0.7832], ["O", 0.0167, 0.7046, 0.597], ["Sc", 0.8619, 0.4277, 0.6255], ["Ti", 0.5238, 0.2597, 0.0965], ["O", 0.2072, 0.8168, 0.9931], ["O", 0.5279, 0.4618, 0.4221], ["O", 0.4366, 0.1061, 0.1466], ["O", 0.0617, 0.5645, 0.9876], ["Ti", 0.7853, 0.8947, 0.7994], ["Ti", 0.4348, 0.5052, 0.9929], ["O", 0.6102, 0.2841, 0.2231], ["O", 0.6121, 0.1926, 0.9715], ["O", 0.0327, 0.693, 0.1681], ["O", 0.5743, 0.2615, 0.5224], ["Sc", 0.9553, 0.1997, 0.8063], ["O", 0.4733, 0.581, 0.8251], ["O", 0.3106, 0.1932, 0.6256], ["O", 0.0196, 0.4524, 0.5245], ["O", 0.0003, 0.4946, 0.2982], ["O", 0.3708, 0.8953, 0.4601], ["O", 0.9701, 0.462, 0.768], ["O", 0.366, 0.8458, 0.2275], ["O", 0.1222, 0.9196, 0.3205], ["O", 0.5719, 0.4182, 0.9942], ["Sc", 0.1309, 0.1077, 0.3492], ["O", 0.5613, 0.9856, 0.3486], ["O", 0.7276, 0.0735, 0.1776], ["Sc", 0.5561, 0.8931, 0.5099], ["Ti", 0.1139, 0.7562, 0.7218], ["Sc", 0.135, 0.4598, 0.8435], ["O", 0.9794, 0.2136, 0.6245], ["O", 0.939, 0.7151, 0.3745], ["O", 0.3171, 0.601, 0.0686], ["O", 0.2092, 0.629, 0.7632], ["O", 0.31, 0.1025, 0.3639], ["O", 0.7186, 0.5349, 0.3245], ["Sc", 0.8868, 0.555, 0.8946], ["Ti", 0.0273, 0.0523, 0.0221], ["Sc", 0.2445, 0.9939, 0.8973], ["Ti", 0.4943, 0.3981, 0.5771], ["O", 0.599, 0.8848, 0.0885], ["O", 0.1939, 0.0766, 0.0552], ["O", 0.0145, 0.1374, 0.1791], ["O", 0.4804, 0.0087, 0.6504], ["O", 0.1311, 0.0761, 0.5307], ["O", 0.8174, 0.6389, 0.0319], ["O", 0.8362, 0.3913, 0.9728], ["O", 0.8771, 0.0274, 0.7371], ["O", 0.7138, 0.0456, 0.5554], ["Sc", 0.6597, 0.3497, 0.3722], ["Sc", 0.4021, 0.779, 0.0645], ["Sc", 0.3614, 0.6198, 0.6592], ["Ti", 0.8567, 0.7538, 0.5349], ["O", 0.5606, 0.5616, 0.6087], ["O", 0.7721, 0.7711, 0.6868], ["O", 0.6527, 0.0075, 0.8095], ["O", 0.3446, 0.4379, 0.6195], ["O", 0.2542, 0.6831, 0.5264], ["O", 0.9289, 0.1472, 0.4082], ["Sc", 0.6235, 0.1589, 0.6643], ["Sc", 0.1594, 0.5437, 0.1643], ["O", 0.6284, 0.7784, 0.8562], ["O", 0.7523, 0.7486, 0.198], ["Sc", 0.0853, 0.6113, 0.4442], ["Ti", 0.8805, 0.0652, 0.5637], ["Ti", 0.1467, 0.2412, 0.578], ["Ti", 0.056, 0.752, 0.0072], ["O", 0.0733, 0.284, 0.9367], ["O", 0.8011, 0.8872, 0.9591], ["O", 0.137, 0.3654, 0.1388], ["O", 0.3877, 0.3574, 0.1026]]}, "run_times": ["r²SCAN and HSE06 on the channel's crystal in our DFT code (8 atoms): 41 s on 16 vCPUs (AMD EPYC).", "melt, quench and vibrations of the glass with PET-MAD, 6 runs (110 atoms): 2,311 to 3,301 s each on 4 vCPUs (AMD EPYC).", "r²SCAN relaxation of the glass in our DFT code, 6 runs (110 atoms): 186 to 826 s each on 16 vCPUs (AMD EPYC, Intel Xeon).", "levels of the glass in our DFT code, once with HSE06 and twice with dielectric-dependent PBE0, 6 runs (110 atoms): 238 to 871 s each on 16 vCPUs (AMD EPYC, Intel Xeon).", "melt and quench of the insulator on the channel with PET-MAD, 10 runs (232 atoms): 546 to 1,466 s each on 16 vCPUs (AMD EPYC, Intel Xeon).", "r²SCAN relaxation of the stack in our DFT code, 10 runs (232 atoms): 196 to 830 s each on 16 vCPUs (AMD EPYC, Intel Xeon)."]}